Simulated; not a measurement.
{"formula": "RhIr2", "space_group": "P-3m1", "property": "optical response and colour of a metal", "method": {"name": "r²SCAN", "program": "dft", "known_error": "In our tests on 21 metals, its reflectance near 633 nm missed the measured one by 4 percentage points in the median, but by 19 to 28 in copper, TiN and AuAl₂, and in an earlier test by 38 in VN."}, "notes": ["The spectrum is that of independent particles, without local fields or spin–orbit coupling. The free electrons' damping isn't calculated, but taken as 0.1 eV. The transitions between bands are smeared by 0.1 eV, and their lifetimes, which would smooth peaks and dips, are left out.", "A reflectance is a flat surface's at normal incidence, and the colour is that of its mirror reflection in daylight. They and ε are means over polarisations. The film is free-standing and has that mean ε, and the sunlight is AM1.5G. The sphere is far smaller than the wavelength, and a value for a range is a mean over photon energy.", "The lowest plasmon is taken as the first energy at which ε₁ rises through zero with an ε₂ under 2, or under 5 if that zero is sharp."], "caution": "The crystal's structure or ground state is in some doubt; see the notes after the results.", "values": {"unscreened_plasma_energy_of_free_electrons_eV": 9.73, "least_unscreened_plasma_energy_over_polarisations_eV": 9.3, "polarisation_of_plasmon_and_onset": "none, as they are those of the mean ε", "lowest_plasmon_eV": null, "interband_onset_eV": null, "reflectance_percent": {"450 nm": 77, "550 nm": 77, "633 nm": 77, "650 nm": 77}, "permittivity_at_633_nm": {"ε1": -28, "ε2": 38}, "interband_ε2": {"0.5 eV": 119, "0.75 eV": 76, "1 eV": 51, "1.25 eV": 42, "1.5 eV": 40, "2 eV": 36, "3 eV": 16, "5 eV": 4.5}, "plasmonic_quality_−ε1/ε2_at_633_nm": 0.73, "colour_CIELAB": {"L*": 90, "a*": -1, "b*": 0, "C*": 1}, "sunlight_absorbed_by_an_opaque_piece_percent": 19, "daylight_through_a_10_nm_film_percent": 9, "width_of_hyperbolic_range_eV": 0.0, "absorption_of_a_small_sphere_in_water_um2_per_um3": {"400 to 700 nm": 6.7, "700 to 1350 nm": 1.7}, "mean_interband_ε2_from_800_to_2500_nm": 60}, "structure": {"cell": {"a": 2.708, "c": 6.633}, "sites": [["Rh", "1a", 0, 0, 0], ["Ir", "2d", "1/3", "2/3", 0.3338]], "relaxed_in": "r²SCAN", "starting_structure": "a calculated one from the Alexandria database"}, "ground_state": {"method": "r²SCAN", "program": "dft", "energy_above_hull_meV_per_atom": 10, "magnetic_order": "none"}, "notes_on_the_results": {"notes": ["The free electrons' plasma energy is 9.73 eV (9.9 across c and 9.3 along c). The mean ε₁ first rises through zero at 8.72 eV, but with an ε₂ of 2.9 that is too damped to count as a plasmon. With such a loss a zero counts only if its width is under a fifth of its energy, and this one's width is 4.28 eV. The mean ε has no plasmon up to 24 eV.", "The mean ε₂ of the transitions between bands is already over 1 at 0.3 eV, the lowest energy that is looked at, so no onset is given.", "The absorption of a small sphere of it in water has no strong, clear peak between 0.5 and 5 eV, but rises to 52 μm² per μm³ by 5 eV. The sphere's plasmon needs ε₁ near −3.5 and a small ε₂.", "The remaining notes are on the crystal's structure and ground state.", "The crystal lies 10 meV per atom above another structure of this formula, one from Alexandria in space group Immm."]}, "run_times": {"this_property": ["r²SCAN single point with independent-particle optics (3 atoms, 1,701 k-points, 59 bands, k·p interpolation between the k-points): 50 s on 4 vCPUs (AMD EPYC)."]}}